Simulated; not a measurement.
{"formula": "BiCu3S3", "space_group": "P2_12_12_1", "property": "point defect", "of": {"defect": "F on S's site", "site": ["S", "4a", 0.0932, 0.8088, 0.4271]}, "method": {"name": "r²SCAN supercell at one k-point, searched from several starting structures in PBEsol, corrected for its size, and set against HSE06's band edges", "program": "VASP 6.6.1, with our DFT code for the band edges and the permittivity, and pydefect 0.10.1 for the correction"}, "notes": ["F₂ is taken as no richer than at 1000 K and 1 bar, and all else is at 0 K.", "Only the nearest neighbours are listed, so longer bonds may be left out.", "The remaining notes are on the crystal's structure and ground state.", "r²SCAN puts Cu's and Ag's filled d levels too high, so such a compound's gap is typically 0.6 to 1.1 eV too narrow, and can close.", "With spin–orbit coupling a gap in r²SCAN is usually too narrow, so it needn't be nearer the real one than the gap without."], "caution": "The crystal's structure or ground state is in some doubt; see the notes after the results.", "values": {"host_band_gap_eV": 1.71, "stable_charges": [1, -1], "transition_levels": [{"charges": "+1/-1", "above_valence_band_eV": 1.04, "below_conduction_band_eV": 0.67}], "formation_energy_with_fermi_level_at_valence_band_top_eV": {"+1": 0.55, "0": 1.78, "-1": 2.63}, "formation_energy_with_fermi_level_in_mid_gap_eV": 1.4, "growth_for_these_energies": {"favours_the_defect": "most", "chemical_potentials_from_elements_at_0_K_eV": {"F": -3.45, "S": -0.67}, "in_equilibrium_with": ["the phases into which the crystal would decompose, in its place", "elemental Cu", "solid Cu₃S₂ (structure by analogy)", "solid BiCuS₂ from the Materials Project", "solid BiF₃ from the Materials Project"]}}, "structure": {"cell": {"a": 6.659, "b": 7.73, "c": 10.46}, "sites": [["Bi", "4a", 0.1232, 0.1961, 0.263], ["Cu", "4a", 0.0256, 0.5599, 0.5417], ["Cu", "4a", 0.0645, 0.1734, 0.5962], ["Cu", "4a", 0.1282, 0.3637, 0.9145], ["S", "4a", 0.0932, 0.8088, 0.4271], ["S", "4a", 0.1019, 0.8271, 0.0585], ["S", "4a", 0.118, 0.5514, 0.7491]], "relaxed_in": "r²SCAN", "starting_structure": "a measured one from the Crystallography Open Database"}, "ground_state": {"method": "r²SCAN", "program": "our DFT code", "energy_above_hull_meV_per_atom": 12, "magnetic_order": "none"}, "notes_on_the_results": {"notes": ["Charges from +1 to −1 were calculated, in a supercell of 56 atoms whose images lie 10.2 Å apart. There, at one mean-value k-point, away from Γ, VASP relaxed 14 defect structures with PBEsol, and then, with r²SCAN, the best at each charge that the defect held. A relaxation stops, often at its first step in the second functional, once it is predicted to gain under 4 meV more in the first or 8 meV in the second, and that gain is counted. One that runs out of steps may have up to 50 meV left. The size correction (after Kumagai and Oba) uses a static permittivity of 12.9 to 15.9 by axis. Of three sites it is on the one that is lowest at a charge of +1, by 0.09 and 0.10 eV in PBEsol. Its other charges were started only there, and on another site its levels may differ.", "Aligned by the mean electrostatic potential, HSE06's valence-band top lies 0.70 eV below r²SCAN's, and its conduction-band bottom level with r²SCAN's, whose gap is 1.01 eV with the supercell's settings. These values leave out spin–orbit coupling, which narrows the ground state's gap by 0.38 eV. Unless it is said below, a deep level stays put while those edges move, so its depth changes by that edge's shift.", "The level (+1/−1) takes more than one electron at once (negative U), and there the charge 0 lies 0.20 eV higher.", "At a charge of +1, it has 1 Bi at 2.18 Å and 1 Cu at 2.20 Å, where S had 3 Cu at 2.26 to 2.31 Å and 1 Bi at 2.61 Å (of which 2 Cu are now 3.14 to 3.57 Å away), and lies 0.5 Å off the site, and 2 Cu atoms have moved 0.9 to 1.0 Å away from the defect's site. At a charge of −1, it has 1 Cu at 2.09 Å and 1 Bi at 2.38 Å, where S had 3 Cu at 2.26 to 2.31 Å and 1 Bi at 2.61 Å (of which 1 Bi is now 3.10 Å away and 2 Cu are now 2.69 to 3.14 Å away), and lies 1.3 Å off the site, and one Bi atom has moved 1.0 Å towards the defect's site.", "These energies put the crystal 12 meV per atom above its competing phases of other formulas, which is within the functional's error, so it is taken as level with them, which narrows the chemical potentials' range or fixes them.", "The following capture's numbers are only for information, and aren't settled, since its level may in truth be shallow. At a charge of 0 the defect can capture an electron from the conduction-band bottom, which frees 0.87 eV. The atoms then rearrange, by 24.4 amu^½ Å in mass-weighted distance, and give 0.63 eV to phonons, so the emission peaks at 0.24 eV. An atom moves by 1.5 Å or more, so that distance is too long if a like site lies nearer. By the forces that set off that motion, the phonons' mean energy is 7 meV, and so the Huang–Rhys factor is 86. That makes the band 0.16 eV wide at half its height in the cold, and 0.42 eV at 300 K. The two states' parabolas cross 0.02 eV up, which is the classical barrier to capture without light. Any error in HSE06's gap passes into these energies. This capture is at the level (0/−1), 0.84 eV above the valence-band top and 0.87 eV below the conduction-band bottom. That isn't among the levels above, since the state at a charge of 0 misses being stable by 0.20 eV where it comes nearest. In that state, with one unpaired electron and 46% of the atoms' spin on one Bi, it has 1 Cu at 2.17 Å and 1 Bi at 2.18 Å, where S had 3 Cu at 2.26 to 2.31 Å and 1 Bi at 2.61 Å (of which 2 Cu are now 3.04 to 3.78 Å away), and lies 0.6 Å off the site, and 2 Cu atoms have moved 0.9 to 1.1 Å away from the defect's site.", "The remaining notes are on the crystal's structure and ground state.", "The ground state's band edges weren't searched for again with spin–orbit coupling, so its gap with that may be too wide."], "on_the_method": {"known_error": "Twenty donors' levels were 0.15 eV from measured ones on average, but the seven deeper than 0.1 eV were 0.4 off and the worst 1.4; formation energies were 0.5 eV off for Schottky and Frenkel pairs, nearly all in halides, and a like calculation of neutral oxygen vacancies was 0.8 eV off."}}, "run_times": {"this_property": ["Our DFT code, r²SCAN single point (28 atoms, 24 k-points): 42 s on 4 vCPUs (AMD EPYC).", "Our DFT code, HSE06 single point with band energies (28 atoms, 36 k-points, bands at 4 k-points): 11 min on 32 vCPUs (Intel Xeon).", "Our DFT code, r²SCAN single point with band energies (28 atoms, 54 k-points, bands at 4 k-points): 18 s on 16 vCPUs (Intel Xeon).", "Our DFT code, r²SCAN DFPT Γ-point phonons, permittivity and Born charges with their ground state (28 atoms, 54 k-points, further k-points of its own for the field's response): 6.0 min on 16 vCPUs (AMD EPYC).", "pydefect, finite-size charge corrections, 14 runs: 2 to 3 s each on 4 vCPUs (AMD EPYC), summing to 33 s.", "Its runs, timed or not, include those on the perfect crystal, and any on an element, but not those behind its hull of competing phases."]}}